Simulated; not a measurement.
{"formula": "Ni(VO)2(PO4)2·4H2O", "space_group": "I4/m", "property": "effective masses", "method": {"name": "r²SCAN+U without spin–orbit coupling or phonons, as the bare bands' conductivity masses, averaged over each edge's carriers at 300 K", "program": "The DFT code and BoltzTraP2 26.3.1"}, "notes": ["A carrier's mass is the harmonic mean over directions.", "The distance to the next band is the least at one k-point, among the states within 0.1 eV of the edge.", "A density-of-states mass is that of one band with both spins which would hold as many carriers.", "The moments are held in their order, which a real crystal may have lost at 300 K. Another order, even of nearly the same energy, can halve or double a heavy mass.", "These masses can depend strongly on the U, and with the same U two codes differed by a quarter in one of our tests. Real carriers in such a crystal may hop as small polarons, which are left out.", "Coordinates of k are in the reciprocal axes of the conventional cell.", "The remaining notes are on the crystal's structure and ground state.", "In our tests on oxides, the gap in r²SCAN with a U missed measured ones by 0.5 eV on average, and was about as often too wide as too narrow.", "r²SCAN+U can choose the wrong magnetic order, or give one to a crystal that really has none."], "caution": "Some of these results are doubtful; see the notes after them.", "structure": {"cell": {"a": 6.242, "c": 13.286}, "sites": [["Ni", "2a", 0, 0, 0], ["V", "4e", 0, 0, 0.2758], ["H", "16i", 0.1505, 0.3177, 0.4405], ["P", "4d", 0, 0.5, 0.25], ["O", "4e", 0, 0, 0.1551], ["O", "8h", 0.2005, 0.7407, 0], ["O", "16i", 0.0257, 0.3026, 0.3184]], "relaxed_in": "r²SCAN+U (U = 2.4 eV on Ni and 1 eV on V)", "starting_structure": "a calculated one from the Materials Project"}, "values": {"electron_mass_mₑ": 7.0, "electron_masses_by_direction_mₑ": {"in the ab plane": 5.3, "along c": 21}, "electron_density_of_states_mass_mₑ": 6.5, "effective_density_of_conduction_states_at_300_K_per_cm3": 4.1e+20, "conduction_bottom_at": "zone-boundary point k = (0.5, 0.5, 0)", "distance_to_the_next_conduction_band_of_its_spin_eV": 0.0, "distance_to_the_conduction_bottom_of_the_other_spin_eV": 0.74, "hole_mass_mₑ": 9.1, "hole_masses_by_direction_mₑ": {"in the ab plane": 6.7, "along c": 32}, "hole_density_of_states_mass_mₑ": 5.3, "effective_density_of_valence_states_at_300_K_per_cm3": 3e+20, "valence_top_at": "Γ", "distance_to_the_next_valence_band_of_its_spin_eV": 0.02, "distance_to_the_valence_top_of_the_other_spin_eV": 1.21}, "ground_state": {"method": "r²SCAN+U", "program": "dft", "energy_above_hull_meV_per_atom": 0, "magnetic_order": "ferromagnetic", "kind_of_order_is_decided_in_this_method": false}, "notes_on_the_results": {"notes": ["The gap of these bands, 2.19 eV, is well under HSE06's, 3.88, but HSE06 can overstate the gaps of such compounds, so either may be the nearer.", "The remaining notes are on the crystal's structure and ground state.", "The magnetic order is undecided, since the lowest states are too close to rank with confidence.", "The gap depends on the order: in r²SCAN+U and on the same k-points, another state, with opposed spins and no net moment, has a gap that is 0.20 eV wider."], "on_the_method": {"known_error": "We have no test on magnets or on bands as narrow as its electrons' and holes', whose masses depend strongly on the functional and the U, and whose real carriers often hop as small polarons."}}, "run_times": {"this_property": ["r²SCAN+U single point with band energies, 4 runs (27 atoms, 144 k-points, spin-polarised): from 12 s (bands at 34 k-points) to 50 s (bands at 236 k-points) on 16 vCPUs (AMD EPYC), summing to 2.5 min.", "BoltzTraP2, band interpolation and Boltzmann transport (27 atoms, 6 bands, 230 irreducible k-points): 5 s on 4 vCPUs (AMD EPYC).", "Together these used 41 vCPU-minutes."]}}